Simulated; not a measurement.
{"formula": "InAlTeO6", "space_group": "P-31c", "property": "large polarons", "method": {"name": "r²SCAN, by Fröhlich's model and Feynman's solution of it, from the band masses, the Born charges and the vibrations at Γ", "program": "dft", "known_error": "In our tests on six simple semiconductors and halides, the electrons' coupling lay within 20% of the value that follows from measurements in five (listed by Devreese, arXiv:cond-mat/0004497) and was half of it in CuCl (whose measured phonon we took from memory), and holes, edges of d or f bands and compounds of Pb, Bi or Po weren't tested."}, "notes": ["Spin–orbit coupling is left out. Where an edge is made of the levels of In or Te, other than s levels, it can change that carrier's mass severalfold, and the other values change with the mass.", "Masses are in electron masses, at the polar phonons' energy from each band edge, and α is the Fröhlich coupling. The model leaves out short-range forces, which can trap a carrier whatever its α.", "Here k is in the reciprocal vectors of the cell that is given.", "The remaining notes are on the crystal's structure and ground state.", "The gap in r²SCAN is typically 20 to 30% too narrow, by our tests."], "caution": "Some of these results are doubtful; see the notes after them.", "values": {"electron_frohlich_coupling": 1.37, "electron_polaron_binding_meV": 97, "electron_polaron_mass_m_e": 0.39, "hole_frohlich_coupling": null, "hole_polaron_binding_meV": null, "hole_polaron_mass_m_e": null, "mean_longitudinal_polar_phonon_meV": 70}, "structure": {"cell": {"a": 4.998, "c": 9.197}, "sites": [["In", "2b", 0, 0, 0], ["Al", "2c", "1/3", "2/3", 0.25], ["Te", "2d", "2/3", "1/3", 0.25], ["O", "12i", 0.0031, 0.3611, 0.1371]], "relaxed_in": "r²SCAN", "starting_structure": "a calculated one from the Alexandria database"}, "ground_state": {"method": "r²SCAN", "program": "dft", "energy_above_hull_meV_per_atom": 12, "magnetic_order": "none"}, "notes_on_the_results": {"notes": ["ε∞ is 3.75 and ε₀ is 10.5, and 1/ε∞ − 1/ε₀, as a mean over directions, is 0.171. The longitudinal polar modes that screen most lie between 26 and 97 meV. One mean stands for them only roughly.", "Electrons, at Γ: the conductivity mass is 0.31, and α uses ⟨√m⟩² = 0.31. Summed over the polar modes, α is 1.37, and with a mean phonon of 70 meV the length √(ħ/2mω) is 13.4 Å. The polaron is bound by 97.0 meV, and its mass is 0.39.", "Holes, at a point near k = (0.67, −0.33, 0.33): the conductivity mass is 6.9, and α uses ⟨√m⟩² = 12. Summed over the polar modes, α is 8.35, and with a mean phonon of 73 meV the length √(ħ/2mω) is 2.1 Å. The polaron is bound by 748 meV, and its mass is 40000. With the band's anisotropy, the coupling is taken to add to the polaron's mass as α = 23.79 would in a round band. By direction and band, the masses run from about 1.1 to 42 or more, so one mass stands for them only roughly. The polaron's binding and mass are unsure, since so strongly coupled a carrier may well trap itself and hop, which a large polaron's model doesn't describe. None of these numbers for the holes counts as a value, since in r²SCAN another valley at a point near k = (0.55, −0.1, 0.34), or a flat stretch of the band, lies within 0.05 eV of their edge, and the model leaves that out."]}, "run_times": {"this_property": ["r²SCAN DFPT Γ-point phonons, permittivity and Born charges with their ground state (18 atoms, 75 k-points, further k-points of its own for the field's response): 36 s on 16 vCPUs (Intel Xeon).", "r²SCAN single point with band energies, 5 runs (18 atoms, 48 k-points): from 4 s (bands at 1 k-point) to 20 s (bands at 52 k-points) on 4 vCPUs, summing to 43 s.", "r²SCAN single point with band energies (18 atoms, 48 k-points, bands at 71 k-points): 6 s on 16 vCPUs (AMD EPYC).", "Together these used 14 vCPU-minutes."]}}